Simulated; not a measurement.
{"formula": "La2Pd6Sb", "space_group": "C2/m", "property": "plasma frequency and Fermi velocity", "method": {"name": "r²SCAN", "program": "The DFT code and BoltzTraP2 26.3.1", "known_error": "In our tests on 28 metals, its plasma frequencies missed the measured ones by 13% in the median and were mostly too high, most of all in the magnets Fe and FeSn, at 1.7 and 2.6 times the measured."}, "notes": ["BoltzTraP2 interpolated the bands from 2352 irreducible k-points. The sums over the Fermi surface are at 300 K, without spin–orbit coupling. The plasma frequency is Drude's, unscreened. All electrons are taken to have one mean free path λ, which isn't calculated. Correlations that make electrons heavier are left out."], "values": {"plasma_frequency_eV": 2.92, "rms_fermi_velocity_1e5_m_per_s": 2.86, "resistivity_times_mean_free_path_1e-16_ohm_m2": 19.3, "lowest_plasma_frequency_eV": 2.61, "highest_plasma_frequency_eV": 3.25, "resistivity_times_mean_free_path_along_best_axis_1e-16_ohm_m2": 15.3, "resistivity_times_mean_free_path_along_worst_axis_1e-16_ohm_m2": 23.6}, "structure": {"cell": {"a": 10.005, "b": 5.78, "c": 6.408, "beta": 103.15}, "sites": [["La", "4i", 0.3643, 0, 0.1833], ["Pd", "4i", 0.1215, 0, 0.6777], ["Pd", "8j", 0.1401, 0.2603, 0.3216], ["Sb", "2a", 0, 0, 0]], "relaxed_in": "r²SCAN", "starting_structure": "a calculated one from the Alexandria database"}, "ground_state": {"method": "r²SCAN", "program": "dft", "energy_above_hull_meV_per_atom": 55, "magnetic_order": "none"}, "notes_on_the_results": {"notes": ["The plasma frequency is 3.25 eV at 27° from [101], 2.88 along [10−1] and 2.61 along b, with a root mean square of 2.92. On their own k-mesh, these sums have 0.80 states per eV and atom at the Fermi level.", "The resistivity times λ is 15.3 × 10⁻¹⁶ Ω m² at 17° from the normal to the ab plane, 21.1 at 17° from a and 23.6 along b, with a harmonic mean of 19.3."]}, "run_times": {"this_property": ["r²SCAN single point with band energies, 9 runs (9 atoms, 288 k-points): from 15 s (bands at 114 k-points) to 29 s (bands at 784 k-points) on 16 vCPUs (AMD EPYC), summing to 3.5 min.", "BoltzTraP2, band interpolation and Boltzmann transport, 4 runs (9 atoms, 4 bands): from 3 s (114 irreducible k-points) to 25 s (2,352 irreducible k-points) on 4 vCPUs (AMD EPYC), summing to 37 s.", "Together these used 59 vCPU-minutes."]}}